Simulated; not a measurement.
{"formula": "In3PO4", "space_group": "P6_3", "property": "point defect", "of": {"defect": "interstitial H"}, "method": {"name": "HSE06 supercell at one k-point, with the atoms held where r²SCAN left them after a search in PBEsol, and corrected for its size", "program": "VASP 6.6.1, with our DFT code for the band gap and the permittivities, our DFT code for the step to the valence-band top, and pydefect 0.10.1 for the correction", "known_error": "Hydrogen's levels were 0.09 eV from measured ones on average in eight semiconductors. Any check of this hybrid's levels against measurement, here or in the notes, used r²SCAN's step from the supercell's highest filled level to the valence-band top. None was repeated with the hybrid's own step, which is used here. That step is calculated in our DFT code, and is taken to be the same in VASP."}, "notes": ["Charges from +1 to −1 were calculated, in a supercell of 48 atoms whose images lie 9.6 Å apart. There, at one mean-value k-point, away from Γ, VASP relaxed 13 defect structures with PBEsol, and then, with r²SCAN, the best at each charge that the defect held. A relaxation stops, often at its first step in the second functional, once it is predicted to gain under 4 meV more in the first or 8 meV in the second, and that gain is counted. One that runs out of steps may have up to 50 meV left. The size correction (after Kumagai and Oba) uses a static permittivity of 19.4 to 19.8 by axis.", "Only its likeliest places were calculated, so a lower one may have been missed. Only the nearest neighbours are listed, so longer bonds may be left out.", "The remaining notes are on the crystal's structure and ground state.", "The gap of an oxide of Zn, Cd, In or tetravalent Sn in r²SCAN is often half the real one."], "values": {"host_band_gap_eV": 1.18, "stable_charges": [1, -1], "transition_levels": [{"charges": "+1/-1", "above_valence_band_eV": 0.67, "below_conduction_band_eV": 0.51}]}, "structure": {"cell": {"a": 8.324, "c": 4.835}, "sites": [["In", "6c", 0.0871, 0.351, 0], ["P", "2b", "1/3", "2/3", 0.5107], ["O", "2b", "1/3", "2/3", 0.1896], ["O", "6c", 0.1319, 0.5513, 0.6177]], "relaxed_in": "r²SCAN", "starting_structure": "a calculated one, made by putting other elements into a structure from the Materials Project or the Crystallography Open Database and relaxing it with the learned potential PET-OMat"}, "ground_state": {"method": "r²SCAN", "program": "our DFT code", "energy_above_hull_meV_per_atom": 51, "magnetic_order": "none"}, "notes_on_the_results": {"notes": ["VASP then ran HSE06 on three of the defect's structures and on the perfect cell, with the atoms held. Those are the states that were stable in r²SCAN or might become so, and the hybrid hasn't tested any other charge. The valence-band top is the perfect cell's highest level, moved by HSE06's own step from its k-point to the true top, and the gap of 1.2 eV is HSE06's by our DFT code. The step from the perfect cell's highest filled level to the valence-band top is 0.30 eV, by two HSE06 runs in our DFT code on r²SCAN's structures: the perfect supercell at its one k-point, and the crystal's own cell on a k-mesh. Having only one k-point shifts that level, usually downwards through the exact exchange, and counting the step from it cancels that error.", "As the Fermi level rises through the gap, the defect's charge goes from +1 to −1. (+1/−1) lies 0.67 eV above the valence-band top and 0.51 eV below the conduction-band bottom. It takes more than one electron at once (negative U), and there the charge 0 lies 0.29 eV higher.", "Counting from the valence-band top, the study from r²SCAN's energies, in the same gap, has (+1/−1) at 0.52 eV.", "At a charge of +1, it has 1 O at 1.01 Å, and one In atom has moved 1.9 Å away from it. At a charge of −1, it has 2 In at 1.90 to 2.01 Å."]}, "run_times": {"this_property": ["Our DFT code, r²SCAN single point (16 atoms, 45 k-points): 10 s on 4 vCPUs (Intel Xeon).", "Our DFT code, HSE06 single point with band energies (16 atoms, 96 k-points, bands at 4 k-points): 3.0 min on 16 vCPUs (AMD EPYC).", "Our DFT code, r²SCAN single point with band energies (16 atoms, 96 k-points, bands at 4 k-points): 21 s on 4 vCPUs (AMD EPYC).", "Our DFT code, r²SCAN DFPT Γ-point phonons, permittivity and Born charges with their ground state (16 atoms, 96 k-points, further k-points of its own for the field's response): 85 s on 16 vCPUs (AMD EPYC).", "pydefect, finite-size charge corrections, 15 runs: 2 to 3 s each on 4 vCPUs, summing to 32 s.", "Our DFT code, HSE06 single point of the perfect supercell for the step to the valence-band top (48 atoms, 1 k-point): 16 s on 16 vCPUs (Intel Xeon).", "Our DFT code, HSE06 single point with band edges for the step to the valence-band top (16 atoms, 80 k-points): 73 s on 16 vCPUs (Intel Xeon).", "Its runs, timed or not, include those on the perfect crystal, and the semilocal search for the defect's structures."]}}